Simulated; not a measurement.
{"material": "amorphous SiO₂/largely crystalline HfO₂ with an oxide layer of 75% Zr and 25% Al", "family": "dipole layers between amorphous silica and largely crystalline hafnia", "design": {"dopant": "Zr", "codopant": "Al", "share": 25}, "added_cations_1e14_per_cm2": {"Al": 1.81, "Zr": 5.44}, "method": "Learned potentials made this structure. NEP89 quenched the two films, and PET-MAD relaxed them, and then, with every mass set to 25 u, melted the middle of the stack at 5000 K, held it at 3200 K for 4.5 ps, cooled it to 1400 K in 9 ps and then to 100 K, and relaxed it. r²SCAN at 500 eV (PAW, Γ point, dipole correction) then relaxed it for up to 12 steps, towards 0.12 eV/Å. Atoms tagged 0 stayed where the potentials put them, and those tagged 2 moved as one body. The undoped stacks' and crystalline oxides' values were calculated beforehand in the DFT code, with the same PAW files. A threshold shift is the vacuum step of a blank, which is the same stack with a layer of HfO₂, less this stack's.", "check_against_measurements": "This method missed its check: for six elements, differences between mean shifts were 0.32 V off, where 0.25 was allowed and predicting no change gives 0.44. That supports a large change's direction, and not its size. The other quantities are unchecked. Measured with Al alone, in other stacks: +40 mV for each 10¹⁴/cm² (Suarez-Segovia et al., IEEE Electron Device Letters), and +0.12 V for 0.56 nm of its oxide (Zheng et al., IEEE Transactions on Electron Devices, 2022). No measured shift was compared for Zr.", "limits": "There is no silicon channel, gate metal or fixed charge, and the layer was put at the interface by hand. The potentials have no explicit long-range electrostatics. PET-MAD's energies favour large dipoles more than r²SCAN's do, so it probably exaggerates differences between layers. The slab's free faces can set its gap. The melt's height is fixed by an assumed volume for each oxide, which the added thickness mostly repeats.", "note": "This is one small glass. Its step scatters from glass to glass by 0.6 to 1.2 V, depending on the layer, so only the mean of many is a prediction. A state's shares are as the DFT code divides it among the atoms, and another division would give other shares.", "zero_of_the_shifts": "The blank only adds HfO₂ to HfO₂, which should shift nothing, yet its vacuum step lies 0.26 ± 0.05 V from that of the stack with no layer, for an unknown cause. So the zero of these shifts is unsure by about that much, and those from the blank were mostly more negative than the measured ones. This layer's mean shift is negative from the blank and positive from the stack with no layer, so the calculation doesn't show which way it moves a threshold.", "threshold_shift_of_all_cells_V": {"mean": -0.049, "standard_error": 0.066, "cells": 128, "mean_from_the_stack_with_no_layer": 0.216}, "r2SCAN": {"vacuum_step_hafnia_less_silica_eV": -0.975, "slab_gap_eV": 4.369, "highest_filled_state_shares": {"O": 0.94, "Si": 0.0, "Hf": 0.06, "Zr": 0.0, "Al": 0.0}, "lowest_empty_state_shares": {"O": 0.33, "Si": 0.01, "Hf": 0.09, "Zr": 0.57, "Al": 0.0}, "threshold_shift_V": -0.377, "largest_force_left_eV_per_angstrom": 0.241, "dopants": {"Al": {"effective_coordination_number": 3.95, "oxygen_bond_angstrom": 1.764, "share_of_its_oxygens_on_Si": 0.12, "share_of_its_oxygens_on_Hf": 0.75}, "Zr": {"effective_coordination_number": 4.53, "oxygen_bond_angstrom": 2.024, "share_of_its_oxygens_on_Si": 0.33, "share_of_its_oxygens_on_Hf": 0.43}}, "Si_O_Si_bridges": 44, "oxygens_on_one_Si": 8, "O_O_bonds": 0}, "structure_from_the_learned_potentials": {"cell_angstrom": [10.5, 10.5, 29.0], "elements": "O O O O Si O O Si O Si O Si O O O O O Si Si O O Si Si Si O Si O O O Si O O O Si Si O O O Si O Si O O Si O Si O O Si O O O O O Si O O O O O O Si O Si Si O O O Si O O Si O O Hf O O O O O Hf O Hf Hf O O O Hf Hf O Hf Hf O O Hf Hf O O O O O O O O O Hf O O Hf Hf O O O O O O O Hf O O O Hf Hf Hf O Hf Hf O O O Hf O O O Hf O O O Hf O Hf O Hf O Zr O O O Zr O O O O Al Zr O Al Zr O O O Zr O O O O Zr", "tags": "11101010110011101010101001111111010100000111000000000001100111001111000111221212221211212222211111112212122121221211212111211122221221122111212211111111111111111111111", "positions_angstrom": [[3.428, 5.376, 11.64], [7.793, 8.384, 9.772], [9.744, 2.69, 12.109], [5.884, 2.443, 5.658], [0.734, 2.932, 11.478], [0.564, 1.267, 5.573], [7.539, 1.574, 12.547], [8.22, 1.629, 8.458], [8.362, 5.914, 9.683], [4.44, 5.438, 10.369], [4.979, 0.571, 7.424], [3.121, 4.092, 7.841], [6.744, 9.362, 12.099], [0.283, 9.017, 9.809], [1.656, 6.624, 12.837], [8.508, 2.124, 5.419], [9.203, 8.234, 11.9], [9.2, 8.319, 6.036], [1.52, 8.175, 9.197], [8.0, 7.351, 5.43], [5.578, 0.929, 9.999], [5.835, 0.018, 8.677], [7.65, 8.228, 11.398], [1.862, 1.843, 8.936], [3.276, 1.653, 5.79], [4.301, 8.031, 9.095], [8.345, 1.993, 10.001], [3.473, 4.878, 9.199], [0.983, 4.501, 11.264], [1.84, 5.865, 11.437], [5.911, 4.781, 10.417], [1.543, 6.763, 10.069], [7.012, 6.582, 7.707], [7.338, 5.457, 10.908], [3.934, 6.487, 6.328], [2.971, 8.85, 9.485], [9.583, 1.3, 7.655], [5.411, 6.386, 5.634], [4.66, 1.943, 6.608], [0.157, 7.94, 5.386], [6.974, 6.236, 6.105], [9.637, 0.214, 11.504], [3.122, 1.597, 9.982], [8.742, 1.553, 11.488], [1.915, 0.639, 7.844], [9.534, 1.0, 6.052], [1.792, 3.168, 7.973], [2.84, 7.321, 5.469], [8.152, 7.243, 8.667], [7.395, 0.229, 8.27], [2.162, 9.77, 5.583], [4.149, 7.168, 7.77], [7.429, 4.682, 5.787], [3.195, 5.057, 6.553], [1.643, 8.293, 5.966], [5.511, 10.374, 14.304], [4.713, 7.024, 10.249], [9.048, 9.944, 5.785], [7.467, 2.858, 7.7], [6.996, 6.809, 11.741], [4.522, 2.234, 12.273], [5.309, 9.538, 12.874], [4.41, 3.12, 7.697], [1.981, 0.748, 6.199], [4.338, 1.211, 11.029], [0.692, 2.135, 10.036], [5.526, 8.995, 8.856], [1.663, 2.192, 12.576], [7.337, 3.072, 6.092], [9.196, 7.953, 7.639], [1.437, 8.235, 7.563], [10.333, 9.248, 11.349], [9.65, 8.915, 17.794], [0.478, 8.564, 19.984], [2.205, 0.576, 23.186], [0.453, 6.975, 23.61], [2.531, 1.093, 18.548], [2.209, 9.823, 21.601], [8.849, 3.604, 17.794], [5.706, 9.83, 21.598], [9.204, 0.578, 23.184], [5.706, 7.303, 21.799], [9.211, 9.904, 19.44], [5.705, 0.58, 23.182], [7.313, 0.734, 16.528], [2.721, 0.47, 14.459], [5.705, 2.053, 21.792], [7.31, 2.057, 18.416], [7.457, 8.417, 22.082], [7.456, 4.535, 23.555], [5.705, 5.83, 23.187], [0.457, 3.163, 22.084], [3.957, 4.534, 23.558], [0.407, 3.431, 19.924], [9.286, 1.143, 15.985], [0.659, 2.038, 18.549], [5.406, 9.152, 17.451], [9.472, 6.102, 17.602], [2.116, 3.584, 17.913], [0.449, 0.541, 19.849], [0.456, 4.533, 23.555], [9.206, 7.298, 21.789], [9.321, 1.147, 18.079], [7.459, 6.977, 23.609], [7.489, 8.642, 19.93], [7.456, 3.167, 22.081], [2.206, 7.296, 21.796], [8.909, 2.847, 15.029], [3.954, 8.415, 22.086], [9.054, 4.923, 19.458], [7.456, 9.785, 23.557], [0.454, 9.782, 23.552], [7.443, 3.358, 19.944], [2.206, 2.046, 21.794], [5.793, 3.518, 17.692], [5.382, 1.183, 18.809], [3.954, 6.976, 23.614], [5.61, 4.979, 19.365], [9.207, 2.049, 21.794], [3.372, 7.595, 15.783], [3.959, 3.516, 19.766], [2.244, 4.978, 19.475], [3.955, 3.166, 22.083], [3.806, 7.516, 17.698], [4.005, 8.927, 19.833], [2.138, 9.874, 19.535], [2.205, 5.826, 23.187], [5.705, 4.581, 21.6], [3.955, 1.726, 23.61], [3.957, 9.784, 23.559], [4.003, 2.331, 17.852], [7.454, 1.727, 23.607], [9.203, 9.826, 21.599], [4.583, 1.162, 16.309], [5.892, 9.767, 19.439], [9.206, 4.575, 21.598], [0.456, 1.724, 23.613], [7.356, 5.879, 19.5], [0.435, 7.422, 18.251], [7.532, 0.569, 19.691], [9.205, 5.829, 23.181], [5.916, 2.996, 14.632], [0.456, 8.412, 22.081], [2.208, 4.575, 21.602], [7.575, 3.29, 13.567], [0.615, 4.748, 15.53], [2.13, 6.25, 17.858], [4.507, 5.404, 14.387], [9.257, 4.743, 16.162], [3.963, 6.146, 19.604], [7.505, 5.085, 15.157], [0.378, 5.951, 19.719], [4.245, 10.294, 11.881], [1.683, 3.552, 16.151], [5.613, 4.75, 15.812], [4.659, 8.114, 13.18], [5.765, 10.387, 16.154], [3.359, 6.911, 13.953], [2.082, 8.746, 17.929], [1.147, 9.341, 12.268], [10.066, 0.071, 14.61], [4.162, 1.836, 14.299], [7.894, 4.474, 12.032], [5.231, 5.997, 17.398], [0.621, 2.106, 16.44], [3.357, 3.239, 15.696], [1.121, 0.426, 13.438]]}, "structure_after_r2SCAN": {"cell_angstrom": [10.5, 10.5, 29.0], "elements": "O O O O Si O O Si O Si O Si O O O O O Si Si O O Si Si Si O Si O O O Si O O O Si Si O O O Si O Si O O Si O Si O O Si O O O O O Si O O O O O O Si O Si Si O O O Si O O Si O O Hf O O O O O Hf O Hf Hf O O O Hf Hf O Hf Hf O O Hf Hf O O O O O O O O O Hf O O Hf Hf O O O O O O O Hf O O O Hf Hf Hf O Hf Hf O O O Hf O O O Hf O O O Hf O Hf O Hf O Zr O O O Zr O O O O Al Zr O Al Zr O O O Zr O O O O Zr", "tags": "11101010110011101010101001111111010100000111000000000001100111001111000111221212221211212222211111112212122121221211212111211122221221122111212211111111111111111111111", "positions_angstrom": [[3.215, 5.397, 11.538], [7.712, 8.34, 9.78], [9.927, 2.251, 12.209], [5.884, 2.443, 5.658], [0.795, 2.804, 11.466], [0.564, 1.267, 5.573], [7.416, 1.498, 12.379], [8.22, 1.629, 8.458], [8.334, 5.892, 9.672], [4.371, 5.429, 10.384], [4.979, 0.571, 7.424], [3.121, 4.092, 7.841], [6.523, 9.288, 12.012], [0.197, 8.792, 9.861], [1.225, 6.68, 12.437], [8.508, 2.124, 5.419], [9.041, 8.162, 11.972], [9.2, 8.319, 6.036], [1.44, 8.049, 9.167], [8.0, 7.351, 5.43], [5.657, 1.029, 9.934], [5.835, 0.018, 8.677], [7.51, 8.162, 11.405], [1.862, 1.843, 8.936], [3.276, 1.653, 5.79], [4.242, 7.999, 9.126], [8.43, 2.118, 9.966], [3.476, 4.876, 9.174], [0.818, 4.357, 11.124], [1.624, 5.764, 11.2], [5.825, 4.731, 10.486], [1.418, 6.521, 9.753], [7.012, 6.582, 7.707], [7.316, 5.377, 10.88], [3.934, 6.487, 6.328], [2.867, 8.705, 9.585], [9.583, 1.3, 7.655], [5.411, 6.386, 5.634], [4.66, 1.943, 6.608], [0.157, 7.94, 5.386], [6.974, 6.236, 6.105], [9.325, 0.024, 11.198], [3.193, 1.807, 9.903], [8.678, 1.467, 11.417], [1.915, 0.639, 7.844], [9.534, 1.0, 6.052], [1.792, 3.168, 7.973], [2.84, 7.321, 5.469], [8.152, 7.243, 8.667], [7.395, 0.229, 8.27], [2.162, 9.77, 5.583], [4.149, 7.168, 7.77], [7.429, 4.682, 5.787], [3.195, 5.057, 6.553], [1.643, 8.293, 5.966], [5.179, 10.473, 14.074], [4.726, 6.989, 10.249], [9.048, 9.944, 5.785], [7.467, 2.858, 7.7], [6.946, 6.7, 11.754], [4.749, 2.456, 12.101], [5.066, 9.607, 12.691], [4.41, 3.12, 7.697], [1.981, 0.748, 6.199], [4.42, 1.403, 10.903], [0.728, 1.94, 10.075], [5.412, 9.046, 8.961], [1.85, 2.268, 12.578], [7.337, 3.072, 6.092], [9.196, 7.953, 7.639], [1.437, 8.235, 7.563], [10.157, 9.144, 11.342], [9.033, 9.446, 17.207], [-0.253, 8.894, 19.453], [1.512, 0.906, 22.685], [-0.24, 7.305, 23.109], [1.867, 1.402, 18.098], [1.516, 10.153, 21.1], [8.125, 3.971, 17.321], [5.013, 10.16, 21.097], [8.512, 0.908, 22.683], [5.013, 7.633, 21.298], [8.522, 10.277, 18.971], [5.012, 0.91, 22.681], [6.689, 0.859, 16.29], [2.296, 0.447, 14.354], [5.012, 2.383, 21.291], [6.624, 2.389, 17.96], [6.764, 8.747, 21.581], [6.763, 4.865, 23.054], [5.012, 6.16, 22.686], [-0.236, 3.493, 21.583], [3.264, 4.864, 23.057], [-0.268, 3.789, 19.436], [8.648, 1.111, 15.691], [-0.003, 2.356, 18.108], [4.744, 9.363, 17.096], [8.855, 6.416, 16.941], [1.382, 3.89, 17.407], [-0.213, 0.877, 19.408], [-0.237, 4.863, 23.054], [8.513, 7.628, 21.288], [8.635, 1.564, 17.724], [6.766, 7.307, 23.108], [6.839, 8.995, 19.424], [6.764, 3.497, 21.58], [1.513, 7.626, 21.294], [8.098, 2.83, 14.749], [3.262, 8.745, 21.584], [8.352, 5.27, 18.942], [6.763, 10.115, 23.056], [-0.239, 10.112, 23.051], [6.741, 3.716, 19.465], [1.513, 2.376, 21.293], [5.106, 3.837, 17.256], [4.7, 1.505, 18.383], [3.261, 7.306, 23.113], [4.92, 5.298, 18.899], [8.514, 2.379, 21.293], [2.744, 7.956, 15.409], [3.248, 3.841, 19.264], [1.51, 5.302, 18.967], [3.262, 3.496, 21.582], [3.15, 7.824, 17.343], [3.302, 9.229, 19.352], [1.441, 10.18, 19.039], [1.512, 6.156, 22.686], [5.012, 4.911, 21.099], [3.262, 2.056, 23.109], [3.264, 10.114, 23.058], [3.319, 2.622, 17.387], [6.762, 2.057, 23.106], [8.51, 10.156, 21.098], [4.022, 1.371, 15.947], [5.219, 10.122, 19.004], [8.514, 4.906, 21.096], [-0.237, 2.054, 23.112], [6.672, 6.229, 18.988], [-0.27, 7.772, 17.683], [6.848, 0.934, 19.284], [8.512, 6.159, 22.68], [5.223, 3.193, 14.49], [-0.236, 8.742, 21.58], [1.515, 4.905, 21.101], [6.798, 3.186, 13.222], [-0.073, 4.807, 14.926], [1.421, 6.579, 17.373], [3.75, 5.61, 14.17], [8.597, 4.933, 15.599], [3.245, 6.459, 19.14], [6.876, 5.252, 14.574], [-0.354, 6.315, 19.176], [4.107, 10.531, 11.733], [0.985, 3.684, 15.656], [5.065, 5.051, 15.433], [4.289, 8.236, 12.889], [5.168, 10.565, 15.85], [2.807, 7.217, 13.642], [1.399, 9.062, 17.434], [0.915, 9.43, 12.306], [9.541, 0.037, 14.36], [3.575, 1.978, 13.983], [7.89, 4.279, 11.892], [4.585, 6.319, 16.987], [-0.029, 2.216, 15.98], [2.648, 3.307, 15.307], [0.678, 0.537, 13.414]]}, "run_times": ["melt and quench of 2 cells with the learned potential PET-MAD, 64 runs (167 atoms): 2,811 to 7,148 s each on 4 vCPUs (AMD EPYC, Intel Xeon).", "r²SCAN relaxation, 128 runs (167 atoms): 130 to 963 s each on 16 vCPUs (AMD EPYC, Intel Xeon).", "HSE06 single point, 4 runs (167 atoms): 444 to 1,041 s each on 16 vCPUs (AMD EPYC, Intel Xeon)."]}